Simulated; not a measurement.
{"formula": "Cu3Ag", "space_group": "P4/mmm", "property": "dilute substitutional solute", "of": {"solute": "Ca"}, "method": {"name": "r²SCAN supercell, relaxed in a fixed cell and corrected for its strain", "program": "dft", "known_error": "In pure non-magnetic metals, plain r²SCAN missed 22 measured heats of solution by 0.13 eV on average and up to 0.5, 32 changes of volume by 0.6 Å³ and up to 3.8, with transition metals' the worst, and 18 bindings with a vacancy by 0.07 eV and up to 0.2, and all three heats at saturation were 0.3 to 0.7 eV too high; no compound was checked."}, "notes": ["One atom of Ca took the place of one of Ag or Cu in a supercell of 64 atoms that repeats every 10.4 Å, and the atoms were relaxed in the fixed cell. Each of three unlike sites was calculated.", "An element's sites are numbered in the order in which the structure lists them."], "caution": "Some of these results are doubtful; see the notes after them.", "structure": {"cell": {"a": 2.718, "c": 7.01}, "sites": [["Cu", "1a", 0, 0, 0], ["Cu", "2h", 0.5, 0.5, 0.2245], ["Ag", "1b", 0, 0, 0.5]], "relaxed_in": "r²SCAN", "starting_structure": "a calculated one from the Open Quantum Materials Database"}, "values": {"replaces": "Ag", "heat_of_solution_from_its_element_eV": 0.19, "chemical_potential_of_the_replaced_atom_for_that_heat_from_its_element_eV": 0.0, "heat_of_solution_at_saturation_eV": 1.18, "change_of_volume_Å3_per_solute_atom": 8.7}, "ground_state": {"method": "r²SCAN", "program": "dft", "energy_above_hull_meV_per_atom": 80, "magnetic_order": "none"}, "notes_on_the_results": {"notes": ["Its heat of solution on Ag is 0.19 eV, counted from fcc Ca (space group Fm-3m). By these energies the host lies above a mixture of other phases, and so can't grow in equilibrium. The conditions that those would set stand in for its growth, with a chemical potential, counted from the element at 0 K, of 0.00 eV for Ag. The heat would be 0.56 eV on Cu2 and 0.72 eV on Cu1. At saturation the heat on Ag is 1.18 eV, with chemical potentials, counted from the elements at 0 K, of −0.98 eV for Ca and 0.00 eV for Ag, in equilibrium with elemental Ag and solid Ca₂Ag₇ from the Materials Project. The higher the heat at saturation, the less dissolves. The host lies 80 meV per atom above its competing phases of other formulas, and is taken as level with them for the chemical potentials, which is a convention: setting them by the host and some of those phases could move a heat by many times that much.", "With the Ca on Ag, relaxing moves the nearest atoms: 4 Ag by 0.05 Å outwards; 8 Cu by 0.07 Å outwards. The Ca stays on the site, and as nearest neighbours has 4 Ag at 2.76 Å and 8 Cu at 2.80 Å. By the cell's stress and the host's bulk modulus, each atom of Ca would swell the crystal by 8.7 Å³, or 67% of a mean atom's volume. For the fixed cell's strain, 0.03 eV has been taken off its energy there. For a large misfit, larger cells changed the heats by up to 0.2 eV in our three tests, and may change them by more. This state has no moments, and no run started with one on the solute.", "On Cu2 the Ca would change the volume by +15.1 Å³, and has 9 Cu at 2.66 to 2.93 Å and 4 Ag at 2.82 Å. On Cu1 it would change the volume by +16.3 Å³, and has 12 Cu at 2.68 to 2.88 Å and 2 Ag at 3.15 Å.", "No site between the atoms was calculated. Each cell was relaxed again after the Ca had been pushed 0.3 Å off its place, so that no symmetry could hold it. That gained no more than 0.02 eV. A lower form may still have been missed. Zero-point motion and the entropy of vibrations are left out.", "The remaining notes are on the crystal's structure and ground state.", "Another structure of this formula, one from OQMD in space group P4/nmm, lies 22 meV per atom below the crystal."]}, "run_times": {"this_property": ["Choice of a supercell: 3 s on 16 vCPUs (AMD EPYC).", "r²SCAN single point, 3 runs (4 atoms, 3,072 k-points): 13 to 14 s each on 4 vCPUs (Intel Xeon), summing to 41 s.", "r²SCAN single point, 7 runs (64 atoms): from 50 s (192 k-points) to 2.2 min (3×3×3 k-mesh, spin-polarised) on 16 vCPUs, summing to 12 min.", "r²SCAN relaxation in a fixed cell, 9 runs (64 atoms, 3×3×3 k-mesh): from 35 s to 4.9 min (both of those: 4 steps) on 16 vCPUs, summing to 16 min.", "Together these used 7.4 vCPU-hours.", "Its runs, timed or not, include those on the perfect crystal, but not any shared ones behind its elements' energies and its competing phases."]}}